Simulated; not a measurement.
{"formula": "Ru2Sb3P", "space_group": "Pm", "property": "phonon spectrum", "method": {"name": "harmonic phonons by finite displacements in r²SCAN", "program": "The DFT code for the forces and phonopy 4.13 for the interpolation, with our own scripts for the force constants and sums", "known_error": "In our tests on crystals that r²SCAN makes metals without moments, the entropy at 298 K was typically 2% from the measured one and at worst 13% too low (13 crystals), the highest optical frequency at Γ, without any longitudinal shift, typically 4% and at worst 14% (14), and the zone's boundary wasn't tested."}, "notes": ["The force constants are from frozen waves at 10 distinct wavevectors, on a superlattice that is at least 11 Å across.", "The sums over the modes are given whether or not the crystal survives to each temperature, and leave out anharmonicity and thermal expansion.", "The k-points can move a metal's low modes far: in our tests a denser mesh raised one by half in one metal, and made a large imaginary one real in another.", "An instability that the Fermi surface causes between the calculated wavevectors could be missed, as could a weak one to a uniform strain.", "The Debye temperature is that of a Debye spectrum with the same mean frequency, and can lie far from the usual one, which rests on the sound waves.", "The dispersion's lines are in the reciprocal axes of the conventional cell, and run from Γ up to the wave that doubles the primitive cell. A point with * is interpolated, which is least sure for the lowest branches, and can make a real mode imaginary. Without the LO–TO splitting, its longitudinal modes may be too low at ζ = 0, and any interpolated point is less sure.", "Wavevectors q are in the reciprocal axes of the conventional cell.", "The values leave out spin–orbit coupling."], "caution": "Some of these results are doubtful; see the notes after them.", "structure": {"cell": {"a": 5.785, "b": 3.141, "c": 6.535, "beta": 92.05}, "sites": [["Ru", "1a", 0, 0, 0], ["Ru", "1b", 0.4575, 0.5, 0.4652], ["Sb", "1a", 0.1529, 0, 0.6305], ["Sb", "1a", 0.7867, 0, 0.3438], ["Sb", "1b", 0.6365, 0.5, 0.8585], ["P", "1b", 0.2821, 0.5, 0.1288]], "relaxed_in": "r²SCAN", "starting_structure": "a calculated one from the Open Quantum Materials Database"}, "values": {"has_imaginary_modes": false, "highest_frequency_cm-1": 381, "optical_frequencies_at_gamma_cm-1": [93, 113, 122, 136, 138, 162, 184, 189, 207, 215, 222, 244, 261, 290, 372], "frequencies_at_zone_boundary_cm-1": {"q = (0, 0, 1/2)": [61, 69, 77, 96, 109, 135, 135, 138, 148, 152, 190, 200, 220, 240, 242, 263, 306, 380], "q = (1/2, 1/2, 0)": [69, 88, 114, 126, 150, 155, 178, 179, 193, 196, 204, 206, 236, 236, 261, 262, 325, 347], "q = (1/2, 0, 0)": [74, 84, 91, 105, 106, 131, 134, 140, 147, 152, 187, 200, 216, 242, 244, 270, 312, 381], "q = (1/2, 0, 1/2)": [78, 91, 92, 102, 110, 113, 124, 127, 169, 182, 188, 189, 214, 237, 244, 268, 317, 378], "q = (0, 1/2, 0)": [82, 97, 147, 150, 153, 161, 164, 173, 183, 187, 198, 210, 230, 249, 258, 267, 321, 345], "q = (1/2, 1/2, 1/2)": [91, 105, 121, 125, 149, 154, 157, 166, 188, 192, 211, 213, 236, 249, 255, 273, 328, 350], "q = (0, 1/2, 1/2)": [95, 109, 132, 144, 152, 159, 174, 177, 190, 193, 199, 208, 230, 252, 256, 275, 321, 349]}, "dispersion_cm-1": {"(ζ, 0, 0)": {"ζ = 0": [0, 0, 0, 93, 113, 122, 136, 138, 162, 184, 189, 207, 215, 222, 244, 261, 290, 372], "ζ = 1/8*": [25, 27, 42, 93, 112, 121, 136, 137, 161, 184, 188, 203, 212, 229, 244, 262, 294, 373], "ζ = 1/4*": [48, 53, 79, 93, 111, 119, 135, 135, 157, 178, 188, 198, 213, 236, 244, 264, 302, 376], "ζ = 3/8*": [66, 74, 92, 104, 108, 120, 134, 135, 151, 165, 187, 199, 215, 241, 244, 268, 310, 380], "ζ = 1/2": [74, 84, 91, 105, 106, 131, 134, 140, 147, 152, 187, 200, 216, 242, 244, 270, 312, 381]}, "(0, ζ, 0)": {"ζ = 0": [0, 0, 0, 93, 113, 122, 136, 138, 162, 184, 189, 207, 215, 222, 244, 261, 290, 372], "ζ = 1/8*": [32, 45, 67, 112, 124, 127, 138, 155, 165, 181, 197, 205, 217, 224, 256, 265, 289, 367], "ζ = 1/4*": [58, 81, 120, 133, 137, 141, 152, 169, 176, 183, 201, 202, 228, 236, 247, 284, 301, 356], "ζ = 3/8*": [75, 97, 139, 144, 150, 158, 162, 172, 179, 187, 199, 208, 230, 247, 250, 276, 319, 348], "ζ = 1/2": [82, 97, 147, 150, 153, 161, 164, 173, 183, 187, 198, 210, 230, 249, 258, 267, 321, 345]}, "(0, 0, ζ)": {"ζ = 0": [0, 0, 0, 93, 113, 122, 136, 138, 162, 184, 189, 207, 215, 222, 244, 261, 290, 372], "ζ = 1/8*": [17, 25, 39, 92, 112, 120, 136, 138, 160, 184, 189, 203, 214, 227, 243, 261, 292, 373], "ζ = 1/4*": [33, 49, 75, 87, 111, 115, 135, 140, 156, 178, 190, 198, 216, 234, 243, 262, 298, 376], "ζ = 3/8*": [49, 68, 78, 97, 110, 117, 135, 142, 150, 164, 190, 199, 219, 238, 242, 263, 304, 379], "ζ = 1/2": [61, 69, 77, 96, 109, 135, 135, 138, 148, 152, 190, 200, 220, 240, 242, 263, 306, 380]}}, "density_of_states": {"bin_width_cm-1": 20, "percent_of_modes": [0, 0, 1, 3, 7, 7, 12, 11, 9, 11, 7, 7, 8, 4, 3, 3, 1, 3, 3, 0]}, "mean_frequency_cm-1": 189, "mean_frequency_by_element_cm-1": {"Ru": 190, "Sb": 153, "P": 293}, "debye_temperature_of_the_mean_frequency_K": 363, "widest_gap_cm-1": 17, "branch_groups": [{"branches": 17, "range_cm-1": [0, 328], "kinetic_energy_percent": {"Sb": 53, "Ru": 35, "P": 12}}, {"branches": 1, "range_cm-1": [345, 381], "kinetic_energy_percent": {"P": 93}}], "zero_point_energy_meV_per_atom": 35.1, "vibrational_free_energy_meV_per_atom": {"50 K": 35, "100 K": 32, "200 K": 16, "298 K": -11, "600 K": -135, "1000 K": -358}, "vibrational_entropy_J_per_K_mol_atoms": {"50 K": 2.2, "100 K": 9.0, "200 K": 21.5, "298 K": 30.4, "600 K": 47.1, "1000 K": 59.7}, "isochoric_heat_capacity_J_per_K_mol_atoms": {"50 K": 5.5, "100 K": 14.3, "200 K": 21.1, "298 K": 23.1, "600 K": 24.5, "1000 K": 24.8}, "isochoric_specific_heat_at_298_K_J_per_g_K": 0.231, "mean_on_site_force_constant_N_per_m": {"Ru": 236, "Sb": 189, "P": 165}, "rms_displacement_along_one_axis_at_298_K_Å": {"Ru": 0.057, "Sb": 0.064, "P": 0.067}, "rms_displacement_along_one_axis_at_0_K_Å": {"Ru": 0.032, "Sb": 0.032, "P": 0.045}, "rms_displacement_by_axis_at_298_K_Å": {"Ru": {"a": 0.057, "b": 0.057, "c": 0.057}, "Sb": {"a": 0.062, "b": 0.065, "c": 0.065}, "P": {"a": 0.066, "b": 0.069, "c": 0.068}}}, "ground_state": {"method": "r²SCAN", "program": "dft", "energy_above_hull_meV_per_atom": 88, "magnetic_order": "none"}, "notes_on_the_results": {"notes": ["With so small a gap the electrons are smeared by 0.15 eV, as a metal's are, which can put some of them across it.", "The band gap in r²SCAN is too small for Born charges, so the LO–TO splitting is left out near Γ, and the top of each band of modes may be too low. So may the highest frequency, and any gap between the bands may be too wide or not be real.", "The zone's boundary is listed only where a wave doubles the cell. The softest mode there has 81% of its kinetic energy on Sb and 19% on Ru, and moves the atoms mostly along b. Sb moves furthest.", "It's calculated as a metal, without LO–TO splitting, so if the real crystal has a gap, the top of each band of modes may be too low.", "The remaining notes are on the crystal's structure and ground state.", "In r²SCAN, a gap as narrow as this crystal's is often half the real one, or less."]}, "run_times": {"this_property": ["r²SCAN single point (6 atoms, 768 k-points): 60 s on 4 vCPUs (Intel Xeon).", "r²SCAN single point, 132 runs: from 9 s (6 atoms, 768 k-points) to 4.1 min (24 atoms, 192 k-points) on 16 vCPUs, summing to 1.8 h.", "phonopy, phonon spectrum and thermal properties from given force constants (6 atoms): 1 s on 4 vCPUs (AMD EPYC).", "phonopy, phonon density of states from given force constants (6 atoms): 1 s on 4 vCPUs (AMD EPYC).", "phonopy, phonon dispersion from given force constants (6 atoms): 1 s on 4 vCPUs (AMD EPYC).", "Together these used 30 vCPU-hours."]}}